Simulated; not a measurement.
{"formula": "La8Ir4Au", "space_group": "R-3m", "property": "Mössbauer parameters", "of": {"nucleus": "193Ir"}, "method": {"name": "r²SCAN", "program": "our DFT code", "known_error": "In our tests its isomer shifts missed 7 measured ones by 0.12 mm/s on average, of a range of 2.5, but none was in an alloy."}, "notes": ["The parameters are for atoms at rest. They are calculated with harder PAW data than usual. Velocities are for the γ ray of 73 keV. The splitting has the sign of eQVzz, for the ground level's tabulated quadrupole moment Q of +751 mb (Stone, IAEA, INDC(NDS)-0833, 2021). A site's number counts its element's sites in the structure's order.", "The isomer shift is against Ir metal, from the density at the nucleus by a straight line that is fitted to the measured shifts of 7 sites. So few sites make the known error itself unsure, and five of them are complex ions, which we calculated in salts of our own choice. We have compared this nucleus's splitting with measurement in only one oxide, where they agreed.", "Spin–orbit coupling is left out, which can move the gradients at and beside Ir and Au. In our tests it moved some heavy elements' by next to nothing, and Bi's in Bi₂Se₃ by over half.", "In our repeats, our DFT code's and VASP's largest splittings of this nucleus differed by over a quarter in 8 of 34 crystals."], "caution": "Some of these results are doubtful; see the notes after them.", "values": {"sites": {"Ir1": {"isomer_shift_mm_per_s": 3.7}, "Ir2": {"isomer_shift_mm_per_s": 3.72}}, "mean_isomer_shift_mm_per_s": 3.71}, "structure": {"cell": {"a": 8.502, "c": 20.875}, "sites": [["La", "6c", 0, 0, 0.2616], ["La", "18h", 0.1655, 0.8345, 0.5943], ["Ir", "3a", 0, 0, 0], ["Ir", "9e", 0.5, 0, 0], ["Au", "3b", 0, 0, 0.5]], "relaxed_in": "r²SCAN", "starting_structure": "a calculated one from the Alexandria database"}, "ground_state": {"method": "r²SCAN", "program": "our DFT code", "energy_above_hull_meV_per_atom": 24, "magnetic_order": "none"}, "notes_on_the_results": {"notes": ["At Ir1 the quadrupole splitting comes out as 0.61 mm/s in size. That isn't given as a value, since a coarser mesh of k-points changes it by 0.20 mm/s.", "At Ir2, a coarser mesh of k-points changes the quadrupole splitting by 0.08 mm/s.", "By Löwdin's projections, Ir2's d orbitals hold 8.13 electrons, and dxy + dx²−y² − (dxz + dyz)/2 − dz² is +0.01, with z along the axis of Vzz. These counts move charge from anions to cations, so they compare only between sites with like neighbours, and to about 0.03 electron. A positive imbalance makes Vzz more positive, but uneven p orbitals, which aren't counted, often outweigh it."]}, "run_times": {"this_property": ["Our DFT code, r²SCAN single point with electric field gradients (13 atoms, 432 k-points, 800 eV cutoff): 57 s on 16 vCPUs (AMD EPYC).", "Our DFT code, r²SCAN single point with electric field gradients (13 atoms, 6×6×6 k-mesh, 800 eV cutoff): 2.6 min on 4 vCPUs (AMD EPYC).", "Our DFT code, r²SCAN single point (13 atoms, 6×6×6 k-mesh): 62 s on 4 vCPUs (AMD EPYC).", "Together these used 30 vCPU-minutes."]}}